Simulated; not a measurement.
{"series": "Ions by the loss of F from TaFₙ, in the gas", "what_changes": "the number of F ligands, n", "about": "These values are gathered from the members' own records, and the series may have further members that aren't given here. A pair of members is compared in the methods that have both. The methods disagree on it if two put it in opposite orders, each by more than any stated margin, and it's otherwise too close to tell if one is within that margin. Signs are counted likewise. A percentage is null where the mean size is within the margin. Agreement between methods doesn't show that they're right.", "quantities": [{"quantity": "the threshold at 0 K of dissociative attachment, with the electron on what is lost, in eV", "methods_and_checks": ["A threshold is the least energy that an electron has to bring for the parts at rest, with no barrier or resonance calculated, and a negative one means that the step gives out energy. Single points in PySCF, in a triple-zeta basis with diffuse functions (quadruple zeta for CCSD(T)), on ωB97X-D3(BJ) structures, with a shared spin–orbit shift and, unless the value is vertical, zero-point energy. A member may never have been made. Each ion has the lowest form that any start reached. Other isomers weren't searched for, and may lie lower. Thresholds of attachment aren't checked against measurements."], "members": [{"member": "e⁻ + TaF → Ta + F⁻", "note": "The spin–orbit shift, which is only rough for a transition metal's ions, is 0.18 eV for this value. In the reference determinant of CCSD(T), TaF is a mixture of spins (⟨S²⟩ is 2.16, against 2.00 for a pure triplet), which makes CCSD(T) and B2GP-PLYP-D3(BJ) less sure. Its own record has more doubts.", "ωB97M-V": 2.58, "PBE0-D3(BJ)": 2.66, "r²SCAN-D4": 2.73, "B2GP-PLYP-D3(BJ)": 2.52, "CCSD(T)": 2.66}, {"member": "e⁻ + TaF2 → TaF + F⁻", "note": "The methods disagree on the spin of TaF2: the doublet is lower in ωB97M-V, by up to 0.05 eV. The relaxed TaF2 is taken as the quartet in every method. In the reference determinant of CCSD(T), TaF is a mixture of spins (⟨S²⟩ is 2.16, against 2.00 for a pure triplet), which makes CCSD(T) and B2GP-PLYP-D3(BJ) less sure.", "ωB97M-V": 3.04, "PBE0-D3(BJ)": 3.43, "r²SCAN-D4": 3.68, "B2GP-PLYP-D3(BJ)": 3.25, "CCSD(T)": 3.11}, {"member": "e⁻ + TaF3 → TaF2 + F⁻", "note": "The methods disagree on the spin of TaF2: the doublet is lower in ωB97M-V, by up to 0.05 eV. The relaxed TaF2 is taken as the quartet in every method.", "ωB97M-V": 3.37, "PBE0-D3(BJ)": 3.1, "r²SCAN-D4": 3.19, "B2GP-PLYP-D3(BJ)": 3.25, "CCSD(T)": 3.25}, {"member": "e⁻ + TaF5 → TaF4 + F⁻", "ωB97M-V": 2.63, "PBE0-D3(BJ)": 2.66, "r²SCAN-D4": 2.81, "B2GP-PLYP-D3(BJ)": 2.67, "CCSD(T)": 2.67}], "agreement": {"margin": 0.05, "all methods": {"on_each_member's_sign": {"agree": 4, "disagree": 0}, "on_each_pair's_order": {"agree": 4, "disagree": 1, "too_close_to_tell": 1}}, "PBE0-D3(BJ) against ωB97M-V": {"on_each_member's_sign": {"agree": 4, "disagree": 0}, "on_each_pair's_order": {"agree": 4, "disagree": 1, "too_close_to_tell": 1}, "mean_difference": 0.0575, "mean_absolute_difference_as_percent_of_the_mean_size": 6.6, "mean_absolute_difference_in_changes_between_members_as_percent_of_their_mean_size": 73.0}, "r²SCAN-D4 against ωB97M-V": {"on_each_member's_sign": {"agree": 4, "disagree": 0}, "on_each_pair's_order": {"agree": 4, "disagree": 1, "too_close_to_tell": 1}, "mean_difference": 0.198, "mean_absolute_difference_as_percent_of_the_mean_size": 9.9, "mean_absolute_difference_in_changes_between_members_as_percent_of_their_mean_size": 89.6}, "B2GP-PLYP-D3(BJ) against ωB97M-V": {"on_each_member's_sign": {"agree": 4, "disagree": 0}, "on_each_pair's_order": {"agree": 4, "disagree": 0, "too_close_to_tell": 2}, "mean_difference": 0.0175, "mean_absolute_difference_as_percent_of_the_mean_size": 3.7, "mean_absolute_difference_in_changes_between_members_as_percent_of_their_mean_size": 39.2}, "CCSD(T) against ωB97M-V": {"on_each_member's_sign": {"agree": 4, "disagree": 0}, "on_each_pair's_order": {"agree": 5, "disagree": 0, "too_close_to_tell": 1}, "mean_difference": 0.0175, "mean_absolute_difference_as_percent_of_the_mean_size": 2.7, "mean_absolute_difference_in_changes_between_members_as_percent_of_their_mean_size": 22.7}}}, {"quantity": "the threshold at 0 K of dissociative ionisation, in eV", "methods_and_checks": ["A threshold is the least energy that an electron has to bring for the parts at rest, with no barrier or resonance calculated, and a negative one means that the step gives out energy. Single points in PySCF, in a triple-zeta basis with diffuse functions (quadruple zeta for CCSD(T)), on ωB97X-D3(BJ) structures, with a shared spin–orbit shift and, unless the value is vertical, zero-point energy. A member may never have been made. Each ion has the lowest form that any start reached. Other isomers weren't searched for, and may lie lower. The check that follows covers only the members that are marked as within it. On 16 measured thresholds of dissociative ionisation (of halomethanes, three hydrides and three carbonyls), ωB97M-V is off by a mean of 0.25 eV (2.1%), which passes the limit of 3% that was set beforehand, as do its trends."], "members": [{"member": "e⁻ + TaF → Ta⁺ + F + 2 e⁻", "note": "In the reference determinant of CCSD(T), TaF is a mixture of spins (⟨S²⟩ is 2.16, against 2.00 for a pure triplet), which makes CCSD(T) and B2GP-PLYP-D3(BJ) less sure. One determinant may give only part of the spin–orbit lowering of the free Ta⁺, so thresholds that produce it may be too high.", "ωB97M-V": 13.62, "PBE0-D3(BJ)": 13.27, "r²SCAN-D4": 13.27, "B2GP-PLYP-D3(BJ)": 13.49, "CCSD(T)": 13.64}, {"member": "e⁻ + TaF2 → TaF⁺ + F + 2 e⁻", "note": "The methods disagree on the spin of TaF2: the doublet is lower in ωB97M-V, by up to 0.05 eV. The relaxed TaF2 is taken as the quartet in every method.", "ωB97M-V": 14.12, "PBE0-D3(BJ)": 14.1, "r²SCAN-D4": 14.29, "B2GP-PLYP-D3(BJ)": 14.18, "CCSD(T)": 14.17}, {"member": "e⁻ + TaF3 → TaF2⁺ + F + 2 e⁻", "ωB97M-V": 14.69, "PBE0-D3(BJ)": 14.42, "r²SCAN-D4": 14.5, "B2GP-PLYP-D3(BJ)": 14.64, "CCSD(T)": 14.71}], "agreement": {"margin": 0.05, "all methods": {"on_each_member's_sign": {"agree": 3, "disagree": 0}, "on_each_pair's_order": {"agree": 3, "disagree": 0}}, "PBE0-D3(BJ) against ωB97M-V": {"on_each_member's_sign": {"agree": 3, "disagree": 0}, "on_each_pair's_order": {"agree": 3, "disagree": 0}, "mean_difference": -0.213, "mean_absolute_difference_as_percent_of_the_mean_size": 1.5, "mean_absolute_difference_in_changes_between_members_as_percent_of_their_mean_size": 30.8}, "r²SCAN-D4 against ωB97M-V": {"on_each_member's_sign": {"agree": 3, "disagree": 0}, "on_each_pair's_order": {"agree": 3, "disagree": 0}, "mean_difference": -0.123, "mean_absolute_difference_as_percent_of_the_mean_size": 1.7, "mean_absolute_difference_in_changes_between_members_as_percent_of_their_mean_size": 48.6}, "B2GP-PLYP-D3(BJ) against ωB97M-V": {"on_each_member's_sign": {"agree": 3, "disagree": 0}, "on_each_pair's_order": {"agree": 3, "disagree": 0}, "mean_difference": -0.04, "mean_absolute_difference_as_percent_of_the_mean_size": 0.6, "mean_absolute_difference_in_changes_between_members_as_percent_of_their_mean_size": 17.8}, "CCSD(T) against ωB97M-V": {"on_each_member's_sign": {"agree": 3, "disagree": 0}, "on_each_pair's_order": {"agree": 3, "disagree": 0}, "mean_difference": 0.03, "mean_absolute_difference_as_percent_of_the_mean_size": 0.2, "mean_absolute_difference_in_changes_between_members_as_percent_of_their_mean_size": 2.8}}}, {"quantity": "the threshold at 0 K of dissociative attachment, with the electron on what remains, in eV", "methods_and_checks": ["A threshold is the least energy that an electron has to bring for the parts at rest, with no barrier or resonance calculated, and a negative one means that the step gives out energy. Single points in PySCF, in a triple-zeta basis with diffuse functions (quadruple zeta for CCSD(T)), on ωB97X-D3(BJ) structures, with a shared spin–orbit shift and, unless the value is vertical, zero-point energy. A member may never have been made. Each ion has the lowest form that any start reached. Other isomers weren't searched for, and may lie lower. Thresholds of attachment aren't checked against measurements."], "members": [{"member": "e⁻ + TaF → Ta⁻ + F", "note": "The spin–orbit shift, which is only rough for a transition metal's ions, is 0.13 eV for this value. In the reference determinant of CCSD(T), TaF is a mixture of spins (⟨S²⟩ is 2.16, against 2.00 for a pure triplet), which makes CCSD(T) and B2GP-PLYP-D3(BJ) less sure. Its own record has more doubts.", "ωB97M-V": 6.13, "PBE0-D3(BJ)": 5.74, "r²SCAN-D4": 5.8, "B2GP-PLYP-D3(BJ)": 6.08, "CCSD(T)": 6.02}, {"member": "e⁻ + TaF2 → TaF⁻ + F", "note": "The methods disagree on the spin of TaF2: the doublet is lower in ωB97M-V, by up to 0.05 eV. The relaxed TaF2 is taken as the quartet in every method.", "ωB97M-V": 5.83, "PBE0-D3(BJ)": 5.95, "r²SCAN-D4": 6.18, "B2GP-PLYP-D3(BJ)": 6.06, "CCSD(T)": 5.88}, {"member": "e⁻ + TaF3 → TaF2⁻ + F", "note": "The methods disagree on the spin of TaF2⁻: the singlet is lower in r²SCAN-D4, by up to 0.10 eV. The relaxed TaF2⁻ is taken as the triplet in every method.", "ωB97M-V": 5.19, "PBE0-D3(BJ)": 5.11, "r²SCAN-D4": 5.4, "B2GP-PLYP-D3(BJ)": 5.22, "CCSD(T)": 5.14}], "agreement": {"margin": 0.05, "all methods": {"on_each_member's_sign": {"agree": 3, "disagree": 0}, "on_each_pair's_order": {"agree": 2, "disagree": 1}}, "PBE0-D3(BJ) against ωB97M-V": {"on_each_member's_sign": {"agree": 3, "disagree": 0}, "on_each_pair's_order": {"agree": 2, "disagree": 1}, "mean_difference": -0.117, "mean_absolute_difference_as_percent_of_the_mean_size": 3.4, "mean_absolute_difference_in_changes_between_members_as_percent_of_their_mean_size": 54.3}, "r²SCAN-D4 against ωB97M-V": {"on_each_member's_sign": {"agree": 3, "disagree": 0}, "on_each_pair's_order": {"agree": 2, "disagree": 1}, "mean_difference": 0.0767, "mean_absolute_difference_as_percent_of_the_mean_size": 5.2, "mean_absolute_difference_in_changes_between_members_as_percent_of_their_mean_size": 72.3}, "B2GP-PLYP-D3(BJ) against ωB97M-V": {"on_each_member's_sign": {"agree": 3, "disagree": 0}, "on_each_pair's_order": {"agree": 2, "disagree": 0, "too_close_to_tell": 1}, "mean_difference": 0.07, "mean_absolute_difference_as_percent_of_the_mean_size": 1.8, "mean_absolute_difference_in_changes_between_members_as_percent_of_their_mean_size": 29.8}, "CCSD(T) against ωB97M-V": {"on_each_member's_sign": {"agree": 3, "disagree": 0}, "on_each_pair's_order": {"agree": 3, "disagree": 0}, "mean_difference": -0.0367, "mean_absolute_difference_as_percent_of_the_mean_size": 1.2, "mean_absolute_difference_in_changes_between_members_as_percent_of_their_mean_size": 17.0}}}]}